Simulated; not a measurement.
{"formula": "Sr5Ga2Al3Sn", "space_group": "P-6m2", "property": "electric field gradients and quadrupole couplings", "method": {"name": "r²SCAN", "program": "dft", "known_error": "In our tests on 74 crystals, 83 quadrupole couplings of various elements lay typically 10% from the measured ones, and within 25% four times in five, though small ones can be far off."}, "notes": ["The gradients are for atoms at rest. Vzz is the tensor's principal value of largest size. A coupling is the size of eQVzz/h, for the isotope's tabulated quadrupole moment Q (Stone, IAEA, INDC(NDS)-0833, 2021). A site's number counts its element's sites in the structure's order.", "Spin–orbit coupling is left out, which can move the gradients at and beside Sn. In our tests it moved some heavy elements' by next to nothing, and Bi's in Bi₂Se₃ by over half."], "caution": "Some of these results are doubtful; see the notes after them.", "values": {"sites": {"Sr1": {"Vzz_1e21_V_per_m2": -2.45, "asymmetry": 0.0, "isotope": "87Sr", "quadrupole_coupling_size_MHz": 18.1, "highest_NQR_line_MHz": 3.01}, "Sr2": {"Vzz_1e21_V_per_m2": -0.48, "asymmetry": 0.0, "isotope": "87Sr", "quadrupole_coupling_size_MHz": 3.54, "highest_NQR_line_MHz": 0.589}, "Sr3": {"Vzz_1e21_V_per_m2": -1.08, "asymmetry": 0.0, "isotope": "87Sr", "quadrupole_coupling_size_MHz": 7.97, "highest_NQR_line_MHz": 1.33}, "Ga": {"Vzz_1e21_V_per_m2": -3.28, "asymmetry": 0.0, "isotope": "69Ga", "quadrupole_coupling_size_MHz": 13.6, "highest_NQR_line_MHz": 6.78}, "Al": {"Vzz_1e21_V_per_m2": 0.67, "asymmetry": 0.67, "Vzz_axis": "at right angles to c", "isotope": "27Al", "quadrupole_coupling_size_MHz": 2.37, "highest_NQR_line_MHz": 0.662}, "Sn": {"Vzz_1e21_V_per_m2": null}}}, "structure": {"cell": {"a": 5.759, "c": 10.737}, "sites": [["Sr", "1a", 0, 0, 0], ["Sr", "2h", "1/3", "2/3", 0.325], ["Sr", "2i", "2/3", "1/3", 0.1948], ["Ga", "2g", 0, 0, 0.3073], ["Al", "3k", 0.8289, 0.1711, 0.5], ["Sn", "1c", "1/3", "2/3", 0]], "relaxed_in": "r²SCAN", "starting_structure": "a calculated one from the Open Quantum Materials Database"}, "ground_state": {"method": "r²SCAN", "program": "dft", "energy_above_hull_meV_per_atom": 0, "magnetic_order": "none"}, "notes_on_the_results": {"notes": ["In 10²¹ V/m², Vzz comes out as +0.42 (asymmetry 0.00) at Sn. That isn't given as a value, since it changes much with the k-points.", "By Löwdin's projections, Al's p orbital along the axis of Vzz holds 0.65 electrons, and the two across it 0.76 each on average. These counts move charge from anions to cations, so they compare only between sites with like neighbours, and to about 0.03 electron. In our tests an imbalance of under 0.2 electron followed the gradient poorly.", "At Sr1, Sr2, Sr3 and Ga, a coarser mesh of k-points may change the gradient by up to a quarter, or by 0.04 × 10²¹ V/m² where it is small."]}, "run_times": {"this_property": ["r²SCAN single point with electric field gradients (11 atoms, 726 k-points): 11 s on 16 vCPUs (AMD EPYC).", "r²SCAN single point with electric field gradients (11 atoms, 405 k-points): 22 s on 4 vCPUs (AMD EPYC).", "r²SCAN single point (11 atoms, 405 k-points): 34 s on 4 vCPUs (AMD EPYC).", "Together these used 6.7 vCPU-minutes."]}}